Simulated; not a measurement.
{"fragment": "H", "formula": "H", "covered_by": "(MeCp)*, 4 in the cell, or 2.5 a nm²", "abbreviations": {"MeCp": "methylcyclopentadienyl, C6H7"}, "face": "Rh(111)", "about": "Part of a network of reactions for the thermal atomic layer deposition of Rh on itself. The slab was cut from the crystal at rev-vdW-DF2's lattice (a = 3.811 Å), and is 6.6 Å thick, with its lowest 50% of atoms held. In rev-vdW-DF2's tests of this slab with Cl, CO and an adatom, a finer k-mesh than the energies' moved an energy of adsorption by up to 0.01 eV (0.6%), a wider cell (where the site was the same) by 0.04 eV (2.1%), and more held layers by 0.06 eV (3.0%), where the percentages are of those energies' mean size. The clean slab has no moment in rev-vdW-DF2, but r²SCAN+rVV10 has a magnetic state that is 3 meV an atom lower, which isn't used.", "method": "Plane-wave PAW DFT in our DFT code. rev-vdW-DF2 made the structures and vibrations, from starts that learned potentials proposed, and r²SCAN+rVV10, optB88-vdW and RPBE are single points on those structures. optB88-vdW is close kin to rev-vdW-DF2, so their agreement shows little. RPBE has no dispersion, so it binds large fragments too weakly, to the slab and to each other. A star marks what is adsorbed. Energies are electronic, with no zero-point energy unless they say so. PET-MAD ran with D3 dispersion. The slab is Rh100, with its lowest 50 atoms held, in a cell of 1.57 nm² by 25 Å, with a dipole correction. Its k-mesh is 2×2 shifted for structures and 3×3 for energies, which are extrapolated from a Gaussian smearing of 0.2 eV. Each energy had a search for lower electronic states. rev-vdW-DF2's also tested for a magnet, and the other methods have spin only where it found one. In a bond or a structure the slab's atoms are marked (s) and the layer's (l), and z is from the slab's highest atom under the layer alone. Atoms count as bonded within 1.22 times the sum of their covalent radii plus 0.1 Å, and hollows of different stacking aren't told apart. Wavenumbers are with the slab held still, so by the reduced mass the stretch of a bond to one of its atoms is too low, by up to about half where that atom is much the lighter. The layer is held still too, so the stretch of a heavy atom's bond to one of its light atoms can be several times too low. The layer's copies are spectators, and whatever the equation names is added to them. Every structure has that same count, which stay whole on the slab but are arranged anew, and its energy is taken against the layer alone, as its own search arranged it, which needn't be the lowest way. What is added can squeeze the spectators into the rest of a small cell, which can cost more than on a wide face at this coverage. Only a metal atom that is added, bare or in a complex, may bond to spectators, and not if one of its ligands is their like. Any other bond to one counts as another species, and so as another step. Whether such a layer would form, or last at a process's temperature, isn't tested here.", "the_layer_alone_in_rev-vdW-DF2": {"copies_by_their_bonds": {"C to 1 Rh (×5)": 4}}, "known_errors": ["Against 9 binding energies of H, O and small molecules on Ru, Rh and Ir, derived from measurements, the mean absolute error was 0.33 eV (29% of the mean size) in rev-vdW-DF2, 0.49 (43%) in r²SCAN+rVV10, 0.33 (29%) in optB88-vdW and 0.29 (25%) in RPBE. In rev-vdW-DF2, all of them were too strong. RPBE's error is mostly that of NH₃ and two alkanes, which it binds too weakly or not at all. In rev-vdW-DF2, 7 differences between them of over 0.2 eV (0.61 on average) were 25% off, and 100% had the right sign. So rev-vdW-DF2 missed our pass mark (0.2 eV and 25%, with differences under 50% off and 85% right in sign). Trends between faces are barely tested. No measured case had a halogen, a precursor or a large ligand, or was on Mo or a compound.", "That check is of clean faces. Among spectators only two values were checked, water's binding among O on Ru and CO's barrier to burning among O on Rh (with 0.44 of a layer, against the measured 0.5), and the mean absolute error was 0.18 eV (20% of the mean size) in rev-vdW-DF2, 0.33 (37%) in r²SCAN+rVV10, 0.18 (21%) in optB88-vdW and 0.27 (30%) in RPBE. These are too few for a pass.", "A lower arrangement may exist. A fragment that is no step's reactant has seldom had such a start.", "Of 161 random states and tops on covered faces, a search twice as long from another seed found one lower by over 0.1 eV for 29 (18%), by 1.12 eV at most, and only a higher one for 25. It found one for 1 of the 2 that had none.", "In 14 random cases with no spin in the narrower cells, VASP's r²SCAN+rVV10 gave the saddles' heights over their two ends within 0.008 eV of this program's on average (1.0% of their mean size), and 0.04 eV at worst."], "search": "The learned potential PET-MAD relaxed 73 starts, and then 32 changes to the lowest. Some were set aside, as a spectator broke up (7 starts); it bonded to a spectator (5 starts). Another learned potential relaxed the lowest again. DFT relaxed 4 of the proposed structures.", "reaction": "0.5 H2(g) → H*", "its_energy_eV": {"covered": {"rev-vdW-DF2": -0.41, "r²SCAN+rVV10": -0.52, "optB88-vdW": -0.35, "RPBE": -0.24, "range": "0.28 eV, 74% of their mean size (0.17 eV without RPBE)", "signs": "agree"}, "clean": {"rev-vdW-DF2": -0.52, "r²SCAN+rVV10": -0.64, "optB88-vdW": -0.46, "RPBE": -0.37}}, "rise_from_the_clean_face_eV": {"rev-vdW-DF2": 0.11, "r²SCAN+rVV10": 0.12, "optB88-vdW": 0.11, "RPBE": 0.13, "range": "0.02 eV, 17% of their mean size (0.01 eV without RPBE)", "signs": "agree"}, "in_rev-vdW-DF2": {"bonded": "H to 3 Rh", "bonded_on_the_clean_face": "H to 3 Rh", "bonds_to_the_slab_Å": {"H1–Rh(s)": [1.82, 1.83, 1.86]}, "bader_charge_e": -0.18, "work_function_eV": {"the_layer_alone": 3.66, "with_it": 3.67}, "wavenumbers_cm-1": "746 879 1161", "to_the_nearest_spectators_Å": ["H1–H(l) 2.18", "H1–H(l) 2.49", "H1–H(l) 3.27"], "structure_Å": "H1 0.00 0.00 0.71; Rh(s) -0.01 -1.58 -0.23; Rh(s) -1.36 0.76 -0.22; Rh(s) 1.40 0.80 -0.21; H(l) 0.56 -0.47 2.76; H(l) -0.61 1.77 2.35; H(l) -2.40 -1.37 2.46"}, "notes": ["Some of the clean face's values are from a cell of another width."], "run_times": ["a search for a fragment's layers with the learned potential PET-MAD (191 atoms): 3,828 s on 16 vCPUs (AMD EPYC).", "anneals by molecular dynamics, and relaxations with a learned potential, and not DFT (152 atoms): 123 s on one shared H100.", "relaxations with a learned potential, and not DFT, 2 runs (152 to 153 atoms): 2 s each on one shared H100.", "rev-vdW-DF2 relaxation of a slab in our DFT code, 9 runs (152 to 153 atoms): 173 to 711 s each on 16 vCPUs (AMD EPYC, Intel Xeon).", "rev-vdW-DF2 single point on a slab in our DFT code, with a search for lower electronic states, 4 runs (152 to 153 atoms): 76 to 3,913 s each on 16 vCPUs (AMD EPYC, Intel Xeon).", "a search for a fragment's poses with the learned potential PET-MAD (101 atoms): 57 s on 16 vCPUs (AMD EPYC).", "a search for a fragment's poses among spectators with the learned potential PET-MAD (153 atoms): 572 s on 16 vCPUs (Intel Xeon).", "r²SCAN+rVV10 single point on a slab in our DFT code, with a search for lower electronic states, 2 runs (152 to 153 atoms): 557 to 598 s each on 16 vCPUs (Intel Xeon).", "optB88-vdW single point on a slab in our DFT code, with a search for lower electronic states, 2 runs (152 to 153 atoms): 125 to 525 s each on 16 vCPUs (AMD EPYC, Intel Xeon).", "RPBE single point on a slab in our DFT code, with a search for lower electronic states, 2 runs (152 to 153 atoms): 102 to 168 s each on 16 vCPUs (AMD EPYC, Intel Xeon).", "rev-vdW-DF2 force constants of an adsorbate by finite differences in our DFT code (153 atoms): 179 s on 16 vCPUs (AMD EPYC)."]}